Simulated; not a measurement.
{"formula": "Mg2Zn3Ga3", "space_group": "Pmmm", "property": "optical response and colour of a metal", "method": {"name": "r²SCAN", "program": "dft", "known_error": "In our tests on 21 metals, its reflectance near 633 nm missed the measured one by 4 percentage points in the median, but by 19 to 28 in copper, TiN and AuAl₂, and in an earlier test by 38 in VN."}, "notes": ["The spectrum is that of independent particles, without local fields or spin–orbit coupling. The free electrons' damping isn't calculated, but taken as 0.1 eV. The transitions between bands are smeared by 0.1 eV, and their lifetimes, which would smooth peaks and dips, are left out.", "A reflectance is a flat surface's at normal incidence, and the colour is that of its mirror reflection in daylight. They and ε are means over polarisations. The film is free-standing and has that mean ε, and the sunlight is AM1.5G. The sphere is far smaller than the wavelength, and a value for a range is a mean over photon energy.", "The lowest plasmon is taken as the first energy at which ε₁ rises through zero with an ε₂ under 2, or under 5 if that zero is sharp. The strongest peak of energy loss can lie far higher. Over 8 eV ε₁ often grazes zero, so the plasmon can be many eV wide, and another zero could have counted. Its energy hasn't been tested against measurement."], "values": {"unscreened_plasma_energy_of_free_electrons_eV": 9.67, "least_unscreened_plasma_energy_over_polarisations_eV": 9.52, "polarisation_of_plasmon_and_onset": "none, as they are those of the mean ε", "lowest_plasmon_eV": 13.15, "interband_onset_eV": null, "reflectance_percent": {"450 nm": 87, "550 nm": 86, "633 nm": 85, "650 nm": 85}, "permittivity_at_633_nm": {"ε1": -43, "ε2": 30}, "interband_ε2": {"0.5 eV": 83, "0.75 eV": 52, "1 eV": 36, "1.25 eV": 38, "1.5 eV": 43, "2 eV": 26, "3 eV": 7.2, "5 eV": 1.9}, "plasmonic_quality_−ε1/ε2_at_633_nm": 1.4, "colour_CIELAB": {"L*": 94, "a*": 0, "b*": 0, "C*": 0}, "sunlight_absorbed_by_an_opaque_piece_percent": 14, "daylight_through_a_10_nm_film_percent": 11, "width_of_hyperbolic_range_eV": 0.0, "absorption_of_a_small_sphere_in_water_um2_per_um3": {"400 to 700 nm": 4.4, "700 to 1350 nm": 1.7}, "mean_interband_ε2_from_800_to_2500_nm": 46}, "structure": {"cell": {"a": 4.037, "b": 4.038, "c": 8.135}, "sites": [["Mg", "2q", 0, 0, 0.2479], ["Zn", "1b", 0.5, 0, 0], ["Zn", "1e", 0, 0.5, 0], ["Zn", "1g", 0, 0.5, 0.5], ["Ga", "1d", 0.5, 0, 0.5], ["Ga", "2t", 0.5, 0.5, 0.2394]], "relaxed_in": "r²SCAN", "starting_structure": "a calculated one from the Alexandria database"}, "ground_state": {"method": "r²SCAN", "program": "dft", "energy_above_hull_meV_per_atom": 80, "magnetic_order": "none"}, "notes_on_the_results": {"notes": ["The free electrons' plasma energy is 9.67 eV (9.5 along a, 9.7 along b and 9.8 along c). With the transitions between bands, the lowest plasmon lies at 13.15 eV, where the mean ε₁ rises through zero and ε₂, with the free electrons' part, is 0.31.", "The mean ε₂ of the transitions between bands is already over 1 at 0.3 eV, the lowest energy that is looked at, so no onset is given. A clear window, in which it stays under 1 just above the plasmon, is looked for only where the plasmon lies under 5 eV.", "At 633 nm, depending on the polarisation, it reflects 81% along a, 86% along b and 89% along c, a contrast of 7 points by the unrounded values.", "Between 0.5 and 5 eV, a small sphere of it in water absorbs with its most prominent peak at 1.60 eV, where its cross-section for each volume is 2.8 μm² per μm³ and ε is −12 + 30i for the polarisation that absorbs most. By 5 eV that cross-section has risen further, to 61. The sphere's plasmon needs ε₁ near −3.5 and a small ε₂."]}, "run_times": {"this_property": ["r²SCAN single point with independent-particle optics (8 atoms, 448 k-points, 224-point k-mesh for the optics, 92 bands, k·p interpolation between the k-points): 91 s on 4 vCPUs (AMD EPYC)."]}}